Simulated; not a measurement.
{"formula": "Yb2O2(CN2)", "space_group": "P-3m1", "property": "magnetic ordering temperature, exchange couplings and magnons", "method": {"name": "r²SCAN fit to collinear orders' energies, with a classical Monte Carlo", "program": "The DFT code and UppASD 6.0.2", "known_error": "Our tests had too few crystals with such spins to give its error."}, "notes": ["These values belong to the calculated collinear order, which may well not be the real one, and another order would have others.", "The couplings are from the energies of collinear orders, with the relaxed crystal held. 16 runs were made, in cells of up to 28 atoms. The k-meshes have 48 to 243 points.", "The Curie–Weiss temperature is much rougher than an ordering temperature, and can have the wrong sign where couplings compete.", "With the same couplings, quantum spins S would have mean-field and Curie–Weiss temperatures (S + 1)/S times as large as these classical ones.", "The remaining notes are on the crystal's structure and ground state.", "r²SCAN binds trivalent Yb too weakly, by about 0.6 eV for each Yb atom beyond its usual error, and divalent YbCl₂ by 0.4, in our tests against measurement. It also puts Yb's filled 4f levels too high, which narrows the gap of a compound of divalent Yb or closes it.", "Beside the open 4f shell of trivalent Ce, Eu or Yb, the gap in r²SCAN usually opens at the 4f levels, and was 4 to 8 times too narrow in our tests on five oxides.", "r²SCAN can choose the wrong magnetic order, or give one to a crystal that really has none."], "caution": "The crystal's structure or ground state is in some doubt; see the notes after the results.", "values": {"curie_temperature_K": null}, "structure": {"cell": {"a": 3.638, "c": 8.073}, "sites": [["Yb", "2d", "1/3", "2/3", 0.3226], ["C", "1a", 0, 0, 0], ["O", "2d", "1/3", "2/3", 0.6025], ["N", "2c", 0, 0, 0.1519]], "relaxed_in": "r²SCAN", "starting_structure": "a calculated one from the Materials Project"}, "ground_state": {"method": "r²SCAN", "program": "dft", "energy_above_hull_meV_per_atom": 0, "magnetic_order": "ferromagnetic", "kind_of_order_is_decided_in_this_method": false}, "notes_on_the_results": {"notes": ["Because of the f moments of Yb, none of the figures below is given as a value.", "They are fitted to E = −Σ J e·e over pairs of unit vectors, so a positive J favours parallel spins. There are 7 couplings, out to 6.7 Å, which take in those of longer bonds. Of the couplings, 1 is too small to tell from none, and taken as none. The fit misses the energies by 0.01 meV per spin, where those energies span 2.1 meV per spin. The spins are Yb 1.0 μB, by the orders' net moments. Spin–orbit coupling is left out, and the functional describes the f moments of Yb badly, so what follows may be far from the truth.", "The chief couplings in meV, each with the first atom's number of such neighbours: Yb–Yb +0.32 (3 at 3.55 Å), +0.31 (6 at 3.64 Å), +0.07 (3 at 5.08 Å), +0.04 (3 at 5.62 Å), +0.01 (6 at 6.25 Å), +0.02 (3 at 6.69 Å).", "All of one atom's couplings add up to: Yb +3.24 meV.", "In the model this order is stable against every small turn, so no spiral, canting or other order lies lower.", "In a classical Monte Carlo (UppASD) it orders at 9.4 K, against 13 K in mean field. The Curie–Weiss temperature is +13 K.", "Magnons, by UppASD's linear spin-wave theory without anisotropy: their band is 8.4 meV wide, and the stiffness D of ħω = Dq² is 14 meV Å², the geometric mean of three principal values that run from 9.5 to 18. That is an exchange stiffness A of 0.13 pJ/m.", "The remaining notes are on the crystal's structure and ground state.", "The magnetic order is undecided, since the lowest states are too close to rank with confidence.", "The gap depends on the order: in r²SCAN and on the same k-points, another state, with opposed spins and no net moment, has a gap that is 0.11 eV wider."]}, "run_times": {"this_property": ["r²SCAN single point, 8 runs (spin-polarised): from 24 s (7 atoms, 243 k-points) to 85 s (14 atoms, 96 k-points) on 4 vCPUs (AMD EPYC), summing to 6.6 min.", "r²SCAN single point, 8 runs (spin-polarised): from 22 s (14 atoms, 135 k-points) to 47 s (28 atoms, 48 k-points) on 16 vCPUs (AMD EPYC), summing to 4.8 min.", "UppASD, classical Heisenberg Monte Carlo temperature scan with the model's ground state and spin waves (2 spins and 24 couplings per cell, supercells of some thousands of spins): 41 s on 16 vCPUs (AMD EPYC).", "Together these used 1.9 vCPU-hours."]}}